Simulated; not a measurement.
{"formula": "Ag2PSe4", "space_group": "Cmcm", "property": "Bader charges", "method": {"name": "r²SCAN, with Bader's analysis of the density", "program": "our DFT code", "known_error": "In our tests on over 100 crystals, our DFT code's and VASP's mean charges of an element differed by 0.01 e in the median, and by about 0.3 e at most, in perchlorates, where our DFT code's match a calculation with all the electrons."}, "notes": ["A Bader charge is not an oxidation state: in a salt it's usually smaller, and in an alloy it also counts how the atoms share the space.", "Our own script averages the atoms' charges, and gives any maximum of the density on a bond between two like atoms of a non-metal or metalloid to those atoms.", "Electrons between the atoms, as in an electride, count as an atom's unless the density has a maximum there."], "values": {"mean_charges_e": {"Ag": 0.39, "P": 0.52, "Se": -0.33}, "mean_basin_volumes_Å3": {"Ag": 20.1, "P": 15.2, "Se": 28.5}}, "structure": {"cell": {"a": 7.322, "b": 12.549, "c": 7.362}, "sites": [["Ag", "8g", 0.2069, 0.1707, 0.25], ["P", "4c", 0, 0.878, 0.25], ["Se", "8f", 0, 0.2517, 0.5301], ["Se", "8g", 0.2436, 0.4626, 0.25]], "relaxed_in": "r²SCAN", "starting_structure": "a calculated one from the Alexandria database"}, "ground_state": {"method": "r²SCAN", "program": "our DFT code", "energy_above_hull_meV_per_atom": 102, "magnetic_order": "none"}, "run_times": {"this_property": ["Our DFT code, r²SCAN single point with Bader charges (14 atoms, 256 k-points): 19 s on 16 vCPUs (AMD EPYC)."]}}